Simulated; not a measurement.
{"formula": "CdZnTe2", "space_group": "Cm", "property": "point defect", "of": {"defect": "Dy on Cd's site", "site": ["Cd", "2a", 0, 0, 0]}, "method": {"name": "HSE06 supercell at one k-point, with the atoms held where r²SCAN+rVV10 left them after a search in PBEsol, and corrected for its size, with the 4f electrons of Dy held in the core, as many as Dy³⁺ has", "program": "VASP 6.6.1, with our DFT code for the band gap and the permittivities, and pydefect 0.10.1 for the correction", "known_error": "This sort of defect wasn't checked systematically, but donors' levels deeper than 0.1 eV were 0.3 eV from measured ones on average, and anion vacancies' 0.5 eV; any level at which the 4f shell of Dy gains or loses an electron is missing, and so is any charge that needs one."}, "notes": ["Charges from +1 to −3 were calculated, in a supercell of 48 atoms whose images lie 11.8 Å apart. There, at one mean-value k-point, away from Γ, VASP relaxed 19 defect structures with PBEsol, and then, with r²SCAN+rVV10, the best at each charge that the defect held. A relaxation stops, often at its first step in the second functional, once it is predicted to gain under 4 meV more in the first or 8 meV in the second, and that gain is counted. One that runs out of steps may have up to 50 meV left. The size correction (after Kumagai and Oba) uses a static permittivity of 10.5 to 10.6 by axis. Of two sites it is on the one that is lowest at a charge of +1, by 0.01 eV in PBEsol. Its other charges were started only there, and on another site its levels may differ.", "The 4f electrons of Dy are held in the core, so any band edge, level or trapping that they would bring is left out.", "Only the nearest neighbours are listed, so longer bonds may be left out.", "A shallow level's depth isn't the hybrid's own, since the model takes its mass and permittivity from the study in r²SCAN.", "The remaining notes are on the crystal's structure and ground state.", "The gap in r²SCAN+rVV10 is typically 20 to 30% too narrow, by our tests.", "With spin–orbit coupling a gap in r²SCAN+rVV10 is usually too narrow, so it needn't be nearer the real one than the gap without."], "caution": "Some of these results are doubtful; see the notes after them.", "values": {"host_band_gap_eV": 1.83, "stable_charges": [1, 0], "transition_levels": [{"charges": "+1/0", "above_valence_band_eV": 1.82, "below_conduction_band_eV": 0.01, "kind": "shallow donor"}]}, "structure": {"cell": {"a": 14.74, "b": 4.433, "c": 7.747, "beta": 99.74}, "sites": [["Cd", "2a", 0, 0, 0], ["Cd", "2a", 0.2449, 0, 0.7371], ["Zn", "2a", 0.4938, 0, 0.4858], ["Zn", "2a", 0.7488, 0, 0.2468], ["Te", "2a", 0.1938, 0, 0.0712], ["Te", "2a", 0.4383, 0, 0.7911], ["Te", "2a", 0.6753, 0, 0.5347], ["Te", "2a", 0.9306, 0, 0.3174]], "relaxed_in": "r²SCAN+rVV10", "starting_structure": "a calculated one from the Alexandria database"}, "ground_state": {"method": "r²SCAN+rVV10", "program": "our DFT code", "energy_above_hull_meV_per_atom": 8, "magnetic_order": "none"}, "notes_on_the_results": {"notes": ["VASP then ran HSE06 on three of the defect's structures and on the perfect cell, with the atoms held. Those are the states that were stable in r²SCAN or might become so, and the hybrid hasn't tested any other charge. The valence-band top is the perfect cell's highest level, moved by r²SCAN's step from its k-point to the true top, and the gap of 1.8 eV is HSE06's by our DFT code. These values leave out spin–orbit coupling, which narrows the ground state's gap by 0.25 eV.", "As the Fermi level rises through the gap, the defect's charge goes from +1 to 0. (+1/0) is shallow: no deeper state of its electron was found, and a hydrogen-like model with a calculated band mass of 0.12 free-electron masses binds it by roughly 0.014 eV. No negative state was found to be stable in the gap (though the crossing (+1/−1) lies only 0.15 eV inside the conduction band).", "Counting from the valence-band top, the study from r²SCAN+rVV10's energies, in the same gap, has (+1/−1) at 1.81 eV.", "At a charge of +1, it has 4 Te at 2.91 to 2.95 Å, where Cd had 4 Te at 2.81 Å.", "Another form of this crystal is 4 meV per atom lower, so this one may be unstable to a distortion that this supercell can't hold."]}, "run_times": {"this_property": ["Our DFT code, r²SCAN single point, 2 runs (8 atoms): 8 s (36 k-points) and 20 s (160 k-points) on 4 vCPUs (AMD EPYC).", "Our DFT code, r²SCAN single point with band energies, 3 runs (8 atoms): from 9 s (36 k-points, bands at 11 k-points) to 29 s (36 k-points, bands at 100 k-points) on 4 vCPUs (AMD EPYC), summing to 56 s.", "Our DFT code, HSE06 single point (8 atoms, 72 k-points): 2.2 min on 16 vCPUs (AMD EPYC).", "Our DFT code, r²SCAN DFPT Γ-point phonons, permittivity and Born charges with their ground state (8 atoms, 96 k-points, 432-point k-mesh for the density and further k-points of its own for the field's response): 3.7 min on 16 vCPUs (AMD EPYC).", "pydefect, finite-size charge corrections, 23 runs: 1 to 3 s each on 4 vCPUs, summing to 60 s.", "Its runs, timed or not, include those on the perfect crystal, and the semilocal search for the defect's structures."]}}